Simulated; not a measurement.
{"formula": "ScZrNiRu", "space_group": "F-43m", "property": "relaxed structure and formation energy", "method": {"name": "r²SCAN", "program": "dft", "known_error": "On magnetic metals in our tests, it missed measured formation enthalpies by 0.08 eV per atom and volumes by 2% on average. Its competing phases and elements may have used any of our builds. Put on one zero, their energies agreed within 0.13 meV per atom in nine of ten, but about one magnetic run in fifty ended in another state."}, "notes": ["A learned potential took the relaxation's first steps, and DFT finished it. No distortion of lower symmetry was looked for, except any that an order of spins or orbitals brings, so the crystal may be unstable against one.", "The hull is built from a list of measured and predicted phases of these elements, in the same method. Most of those were relaxed by a learned potential and then loosely by DFT, which in a few left the potential's cell as it was.", "In our tests the cohesive energies of 22 transition metals missed by 0.4 eV per atom on average, and a compound carries its elements' errors in proportion.", "The states at the Fermi level are averaged over about 0.1 eV.", "Our list of phases has no other structure of this formula, so none was compared."], "caution": "Some of these results are doubtful; see the notes after them.", "structure": {"cell": {"a": 6.41}, "sites": [["Sc", "4a", 0, 0, 0], ["Zr", "4b", 0.5, 0.5, 0.5], ["Ni", "4c", 0.25, 0.25, 0.25], ["Ru", "4d", 0.75, 0.75, 0.75]], "relaxed_in": "r²SCAN", "before_relaxation": {"source": "a calculated one from the Alexandria database", "space_group": "F-43m", "cell": {"a": 6.456}, "sites": [["Sc", "4a", 0, 0, 0], ["Zr", "4b", 0.5, 0.5, 0.5], ["Ni", "4c", 0.25, 0.25, 0.25], ["Ru", "4d", 0.75, 0.75, 0.75]]}}, "values": {"formation_energy_eV_per_atom": -0.548, "energy_above_hull_meV_per_atom": 52, "cohesive_energy_eV_per_atom": 5.71, "band_gap_eV": 0.0, "states_at_fermi_level_per_eV_per_atom": 0.62, "unenhanced_sommerfeld_coefficient_mJ_per_K2_per_mol_of_atoms": 1.45, "density_g_per_cm3": 7.46, "volume_Å3_per_atom": 16.46, "magnetic_order": "antiferromagnetic", "kind_of_order_is_decided_in_this_method": true, "net_moment_μB_per_formula_unit": 0.0, "dimensions_of_bonding": 3, "is_polar": false, "nearest_neighbours_Å": {"Sc–Ni": 2.78, "Sc–Ru": 2.78, "Zr–Ni": 2.78}, "neighbours": {"Sc": "4 Ni at 2.78 Å, 4 Ru at 2.78 Å and 6 Zr at 3.20 Å", "Zr": "4 Ni at 2.78 Å, 4 Ru at 2.78 Å and 6 Sc at 3.20 Å", "Ni": "4 Sc at 2.78 Å, 4 Zr at 2.78 Å and 6 Ru at 3.20 Å", "Ru": "4 Sc at 2.78 Å, 4 Zr at 2.78 Å and 6 Ni at 3.20 Å"}, "lowest_mixture_of_other_formulas": [{"formula": "ScZr5Ru6", "space_group": "Cmmm", "share_of_atoms": 0.5, "formation_energy_eV_per_atom": -0.735, "structure_is_from": "Alexandria"}, {"formula": "ScNi", "space_group": "Pm-3m", "share_of_atoms": 0.417, "formation_energy_eV_per_atom": -0.466, "structure_is_from": "the Materials Project"}, {"formula": "ZrNi", "space_group": "Cmcm", "share_of_atoms": 0.083, "formation_energy_eV_per_atom": -0.456, "structure_is_from": "the Materials Project"}], "energy_above_that_mixture_meV_per_atom": 52}, "notes_on_the_results": {"notes": ["The formation energy is relative to hcp Sc (ferromagnetic in r²SCAN, unlike the real metal; the moments lower that metal by about 40 meV per Sc atom), ω-Zr (lower in r²SCAN than its usual form), ferromagnetic fcc Ni and hcp Ru.", "Only some starts reach its moments, and DFT often gives such a metal moments that the real one lacks, so this one's may not be real."]}, "run_times": {"relaxation_and_ground_state": ["The learned potential PET-OMat, first guess at the structure, which DFT may not use (4 atoms): 10 s on 4 vCPUs (AMD EPYC).", "r²SCAN single point, 7 runs: from 5 s (4 atoms, 8×8×8 k-mesh, light settings) to 28 s (8 atoms, 256 k-points, spin-polarised, light settings) on 4 vCPUs, summing to 89 s.", "r²SCAN single point (8 atoms, 1,728 k-points, spin-polarised): 22 s on 16 vCPUs (AMD EPYC).", "r²SCAN relaxation, 3 runs (4 atoms, 4 steps): from 12 s (8×8×8 k-mesh) to 22 s (3,456 k-points) on 4 vCPUs, summing to 50 s.", "r²SCAN relaxation, 2 runs (4 atoms, 15×15×15 k-mesh, spin-polarised, 4 steps): 16 to 17 s each on 16 vCPUs (AMD EPYC).", "r²SCAN single point with band energies (8 atoms, 1,728 k-points, bands at 180 k-points, spin-polarised): 32 s on 16 vCPUs (AMD EPYC).", "Together these used 33 vCPU-minutes."]}}